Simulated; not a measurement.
{"formula": "TaNbMn2", "space_group": "P4/mmm", "property": "electron–phonon coupling and superconductivity", "method": {"name": "Harmonic phonons and their coupling to the electrons by linear response in PBEsol, with spin–orbit coupling, and then the isotropic Eliashberg equations, with an assumed μ* of 0.13, the conventional value (arXiv:cond-mat/9604124), which we take at the phonons' root mean square energy", "program": "dft", "known_error": "In our tests on 11 heavy superconductors it gave 0.4 to 3.4 times the measured transition temperatures, and typically 0.8 times."}, "notes": ["The mesh of phonons stands for a supercell 12 Å wide. The electrons' smearing of 0.4 eV, with which the phonons were calculated, can hide a weak charge-density wave. For the sums over the Fermi surface, the phonons and their coupling were interpolated onto a much denser mesh.", "A transition temperature of zero means that none was found down to 0.1 K.", "It's in PBEsol since we don't run r²SCAN's linear response with spin–orbit coupling."], "caution": "Some of these results are doubtful; see the notes after them.", "structure": {"cell": {"a": 3.047, "c": 6.098}, "sites": [["Ta", "1a", 0, 0, 0], ["Nb", "1b", 0, 0, 0.5], ["Mn", "2h", 0.5, 0.5, 0.2495]], "relaxed_in": "r²SCAN", "starting_structure": "a calculated one from the Alexandria database"}, "values": {"electron_phonon_coupling_lambda": 0.14, "lambda_by_the_element_that_moves": {"Ta": 0.03, "Nb": 0.03, "Mn": 0.08}, "three_lowest_branches_share_of_lambda_percent": 23, "most_strongly_coupled_share_of_the_zone_that_gives_half_of_lambda_percent": 31, "superconducting_temperature_K": 0.0, "superconducting_temperature_at_other_mu_star_K": {"0.10": 0, "0.16": 0}, "superconducting_temperature_anisotropic_K": 0.0, "sommerfeld_coefficient_with_phonon_enhancement_mJ_per_K2_per_mol_of_formula_units": 3.1, "states_of_both_spins_at_fermi_level_per_eV_per_atom": 0.29, "plasma_energy_eV": 4.5, "root_mean_square_fermi_speed_1e6_m_per_s": 0.62, "coupling_weighted_logarithmic_mean_phonon_energy_meV": 25, "coupling_weighted_root_mean_square_phonon_energy_meV": 28, "lambda_times_mean_square_phonon_energy_meV2": 110, "phonon_energy_below_which_half_of_lambda_lies_meV": 30, "highest_phonon_energy_meV": 37}, "ground_state": {"method": "r²SCAN", "program": "dft", "energy_above_hull_meV_per_atom": 32, "magnetic_order": "none"}, "notes_on_the_results": {"notes": ["The values aren't for the structure given, but for the one to which it relaxes again in PBEsol without spin–orbit coupling, where its volume is 2.1% smaller.", "With an eighth of the points on the mesh for the Fermi surface, λ comes out within 1%. The full mesh's density of states is within 3% of the converged one. The phonons' own mesh wasn't refined."]}, "run_times": {"this_property": ["PBEsol single point (4 atoms, 192 k-points): 5 s on 4 vCPUs (Intel Xeon).", "PBEsol relaxation, 2 runs (4 atoms): 11 s (648 k-points, 6 steps) and 18 s (3,872 k-points, 4 steps) on 4 vCPUs (Intel Xeon).", "PBEsol+SOC DFPT electron–phonon coupling with its ground state, Boltzmann resistivity and Eliashberg equations (4 atoms, 864 k-points, 32-point q-mesh, 10,976-point fine k- and q-mesh): 18 min on 60 vCPUs (Intel Xeon).", "Together these used 18 vCPU-hours."]}}